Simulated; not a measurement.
{"formula": "CePdSn", "space_group": "P-62m", "property": "Mössbauer parameters", "of": {"nucleus": "119Sn"}, "method": {"name": "r²SCAN", "program": "dft", "known_error": "In our tests its isomer shifts missed 27 measured ones by 0.12 mm/s on average, and its splittings were typically a quarter off, and too large for tin(II)."}, "notes": ["The parameters are for atoms at rest. Velocities are for the γ ray of 23.87 keV. The splitting has the sign of eQVzz, for the excited level's tabulated quadrupole moment Q of −132 mb (Stone, IAEA, INDC(NDS)-0833, 2021).", "The hyperfine field rests on the calculated magnetic order, leaves out its orbital and dipolar parts, and isn't given as a value. At Sb in Pd₂MnSb it was 15% too large (Phys. Rev. C 13, OSTI 7362589).", "The isomer shift is against CaSnO₃ or SnO₂, from the density at the nucleus by a straight line that is fitted to the measured shifts of 27 sites. How well it ranks similar crystals hasn't been tested.", "Spin–orbit coupling is left out, which can move the gradients at and beside Ce and Sn. In our tests it moved some heavy elements' by next to nothing, and Bi's in Bi₂Se₃ by over half.", "The gradients are those of the magnetic state, whose order, uneven filling of the orbitals or slight distortion can give a site a gradient or an asymmetry that the structure's symmetry forbids.", "The remaining notes are on the crystal's structure and ground state.", "r²SCAN leaves the 4f electron of trivalent Ce at the Fermi level, which can make an insulator a metal. A partly filled 4f shell has several states in r²SCAN, and a calculation can end in one that is up to 0.1 eV per atom above the lowest.", "r²SCAN can give a metal moments that are too large, or that the real one lacks, and can choose the wrong order."], "caution": "The crystal's structure or ground state is in some doubt; see the notes after the results.", "structure": {"cell": {"a": 7.616, "c": 4.185}, "sites": [["Ce", "3f", 0.4157, 0, 0], ["Pd", "1a", 0, 0, 0], ["Pd", "2d", "1/3", "2/3", 0.5], ["Sn", "3g", 0.7512, 0, 0.5]], "relaxed_in": "r²SCAN", "starting_structure": "a calculated one from the Materials Project"}, "values": {"sites": {"Sn": {"isomer_shift_mm_per_s": 1.83, "quadrupole_splitting_mm_per_s": -0.86, "Vzz_1e21_V_per_m2": 10.4, "asymmetry": 0.11, "Vzz_axis": "at right angles to c", "contact_hyperfine_field_T": null}}}, "ground_state": {"method": "r²SCAN", "program": "dft", "energy_above_hull_meV_per_atom": 0, "magnetic_order": "antiferromagnetic", "kind_of_order_is_decided_in_this_method": false}, "notes_on_the_results": {"notes": ["At Sn the calculation gives a contact hyperfine field of zero.", "By Löwdin's projections, Sn's valence shell holds 1.37 s and 2.89 p electrons, of which the p orbital along the axis of Vzz holds 0.86 electrons, and the two across it 1.01 each on average. These counts move charge from anions to cations, so they compare only between sites with like neighbours, and to about 0.03 electron. In our tests an imbalance of under 0.2 electron followed the gradient poorly. In a few test crystals an s electron was worth about +3.6 mm/s of shift, and a p electron −0.4.", "The remaining notes are on the crystal's structure and ground state.", "The magnetic order is undecided, since the lowest states are too close to rank with confidence.", "Spin–orbit coupling takes the ground state's density of states at the Fermi level from 0.31 to 0.39 per eV per atom."]}, "run_times": {"this_property": ["r²SCAN single point with electric field gradients, 2 runs (18 atoms, spin-polarised): 2.9 min (294 k-points) and 4.0 min (648 k-points) on 16 vCPUs (AMD EPYC).", "r²SCAN single point (18 atoms, 294 k-points, spin-polarised): 3.0 min on 16 vCPUs (AMD EPYC).", "Together these used 2.6 vCPU-hours."]}}